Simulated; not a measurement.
{"formula": "Fe3NiAs4", "space_group": "Pm", "property": "relaxed structure and formation energy", "method": {"name": "r²SCAN", "program": "dft", "known_error": "On magnetic metals in our tests, it missed measured formation enthalpies by 0.08 eV per atom and volumes by 2% on average. Its competing phases and elements may have used any of our builds. Put on one zero, their energies agreed within 0.13 meV per atom in nine of ten, but about one magnetic run in fifty ended in another state."}, "notes": ["A learned potential took the relaxation's first steps, and DFT finished it. No distortion of lower symmetry was looked for, except any that an order of spins or orbitals brings, so the crystal may be unstable against one.", "The hull is built from a list of measured and predicted phases of these elements, in the same method. Most of those were relaxed by a learned potential and then loosely by DFT, which in a few left the potential's cell as it was.", "In our tests the cohesive energies of 22 transition metals missed by 0.4 eV per atom on average, and a compound carries its elements' errors in proportion.", "The states at the Fermi level are averaged over about 0.1 eV.", "A label such as Fe1 counts that element's sites, in the structure's order.", "Our list of phases has no other structure of this formula, so none was compared.", "The relaxed crystal is itself among the listed phases, one from the Materials Project.", "r²SCAN puts the magnetic metals Cr, Fe and Co too low in energy beside many of their compounds, so one that has been made can seem unstable, most of all where that element is among its competing phases. In our tests, the formation energies of CoSb, Co₂P, Zr₂Co, HfCo₂, FeGe, FeSi and Cr₃Si lay about 0.1 to 0.2 eV per atom above measured ones, but those of Pt's alloys with Cr or Fe (CrPt₃, FePt, FePt₃ and Fe₃Pt) lay about as far below.", "r²SCAN can give a metal moments that are too large, or that the real one lacks, and can choose the wrong order."], "values": {"formation_energy_eV_per_atom": -0.134, "energy_above_hull_meV_per_atom": 32, "cohesive_energy_eV_per_atom": 3.9, "band_gap_eV": 0.0, "states_at_fermi_level_per_eV_per_atom": 0.23, "unenhanced_sommerfeld_coefficient_mJ_per_K2_per_mol_of_atoms": 0.54, "density_g_per_cm3": 7.77, "volume_Å3_per_atom": 14.04, "magnetic_order": "ferrimagnetic", "kind_of_order_is_decided_in_this_method": true, "net_moment_μB_per_formula_unit": 1.88, "dimensions_of_bonding": 3, "is_polar": true, "nearest_neighbours_Å": {"Fe–As": 2.34, "Ni–As": 2.37}, "neighbours": {"Fe1": "6 As at 2.36 to 2.53 Å and 2 Fe at 2.78 and 2.81 Å [FeAs₆ octahedron, angles 74 to 102°]", "Fe2": "6 As at 2.34 to 2.56 Å and 4 Fe (1 at 2.78, 1 at 2.81 and 2 at 2.99 Å) [FeAs₆ octahedron, angles 72 to 103°]", "Fe3": "6 As at 2.36 to 2.48 Å, 2 Ni at 2.77 and 2.78 Å and 2 Fe at 2.99 Å [FeAs₆ octahedron, angles 74 to 102°]", "Ni": "6 As at 2.37 to 2.51 Å and 2 Fe at 2.77 and 2.78 Å [NiAs₆ octahedron, angles 74 to 102°]", "As1 and As2": "4 Fe at 2.34 to 2.56 Å and 2 Ni at 2.41 to 2.45 Å", "As3": "1 Ni at 2.37 Å and 5 Fe (2 at 2.44, 2 at 2.46 and 1 at 2.48 Å)", "As4": "5 Fe (1 at 2.36, 2 at 2.43 and 2 at 2.45 Å) and 1 Ni at 2.51 Å"}, "shortest_distances_of_other_pairs_Å": {"Ni–Ni": 3.39}, "lowest_mixture_of_other_formulas": [{"formula": "FeNiAs4", "space_group": "P2/m", "share_of_atoms": 0.694, "formation_energy_eV_per_atom": -0.216, "structure_is_from": "the Materials Project"}, {"formula": "Fe14As", "space_group": "P-1", "share_of_atoms": 0.278, "formation_energy_eV_per_atom": -0.029, "structure_is_from": "our own calculations"}, {"formula": "NiAs2", "space_group": "Pnnm", "share_of_atoms": 0.028, "formation_energy_eV_per_atom": -0.28, "structure_is_from": "the Materials Project"}], "energy_above_that_mixture_meV_per_atom": 32}, "structure": {"cell": {"a": 5.462, "b": 3.387, "c": 6.072, "beta": 89.84}, "sites": [["Fe", "1a", 0, 0, 0], ["Fe", "1a", 0.4963, 0, 0.0974], ["Fe", "1b", 0.4909, 0.5, 0.5041], ["Ni", "1b", -0.0087, 0.5, 0.5877], ["As", "1a", 0.1989, 0, 0.3749], ["As", "1a", 0.7019, 0, 0.7189], ["As", "1b", 0.2891, 0.5, 0.8703], ["As", "1b", 0.7864, 0.5, 0.2187]], "relaxed_in": "r²SCAN", "before_relaxation": {"source": "a calculated one from the Materials Project", "space_group": "Pm", "cell": {"a": 5.225, "b": 3.433, "c": 5.88, "beta": 90.36}, "sites": [["Fe", "1a", 0, 0, 0], ["Fe", "1a", 0.5003, 0, 0.0876], ["Fe", "1b", 0.5026, 0.5, 0.4906], ["Ni", "1b", 0.0002, 0.5, 0.5895], ["As", "1a", 0.2089, 0, 0.3694], ["As", "1a", 0.6924, 0, 0.7108], ["As", "1b", 0.305, 0.5, 0.8766], ["As", "1b", 0.7919, 0.5, 0.1994]]}}, "notes_on_the_results": {"notes": ["Through its 6 As, Fe1 shares faces with 2 Fe, edges with 2 Fe and 4 Ni, and corners with 12 Fe (Fe–As–Fe 125 to 136°). Through its 6 As, Fe2 shares faces with 2 Fe, edges with 6 Fe, and corners with 4 Fe (Fe–As–Fe 126 to 129°) and 8 Ni. Through its 6 As, Fe3 shares faces with 2 Ni, edges with 6 Fe, and corners with 8 Fe (Fe–As–Fe 125 to 136°) and 4 Ni. Through its 6 As, Ni shares faces with 2 Fe, edges with 4 Fe and 2 Ni, and corners with 12 Fe.", "The formation energy is relative to ferromagnetic bcc Fe, ferromagnetic fcc Ni and black As (not its usual form).", "Its electrons could fill whole bands, but these overlap the next by at least 1.32 eV."]}, "run_times": {"relaxation_and_ground_state": ["r²SCAN single point (8 atoms, 90 k-points, spin-polarised): 12 s on 4 vCPUs (Intel Xeon 6975P-C).", "r²SCAN single point (8 atoms, 770 k-points, spin-polarised): 1.9 min on 16 vCPUs (AMD EPYC).", "r²SCAN relaxation, with its SCF unconverged (8 atoms, 360 k-points, spin-polarised): 2.6 min on 16 vCPUs (AMD EPYC).", "r²SCAN relaxation (8 atoms, 360 k-points, spin-polarised, 9 steps): 3.3 min on one H100 GPU.", "r²SCAN single point (8 atoms, 400 k-points, light settings): 20 s on 4 vCPUs (AMD EPYC).", "r²SCAN single point, 32 runs (spin-polarised): from 11 s (8 atoms, 384 k-points, light settings) to 68 s (16 atoms, 441 k-points) on 16 vCPUs (AMD EPYC), summing to 16 min.", "r²SCAN relaxation (8 atoms, 320 k-points, 7 steps): 26 s on 4 vCPUs (AMD EPYC 9R45).", "r²SCAN relaxation (16 atoms, 180 k-points, spin-polarised, 10 steps): 94 s on 16 vCPUs (AMD EPYC).", "r²SCAN single point with band energies (8 atoms, 770 k-points, bands at 496 k-points, spin-polarised): 51 s on 16 vCPUs (AMD EPYC).", "Together these used 6.0 vCPU-hours and 3.3 min of an H100."]}}